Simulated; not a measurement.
{"formula": "Tl4GaBr5", "space_group": "I4/mmm", "property": "Bader charges", "method": {"name": "r²SCAN+rVV10, with Bader's analysis of the density", "program": "our DFT code", "known_error": "In our tests on over 100 crystals, our DFT code's and VASP's mean charges of an element differed by 0.01 e in the median, and by about 0.3 e at most, in perchlorates, where our DFT code's match a calculation with all the electrons."}, "notes": ["A Bader charge is not an oxidation state: in a salt it's usually smaller, and in an alloy it also counts how the atoms share the space.", "Our own script averages the atoms' charges, and gives any maximum of the density on a bond between two like atoms of a non-metal or metalloid to those atoms.", "The values leave out spin–orbit coupling.", "The remaining notes are on the crystal's structure and ground state.", "Without spin–orbit coupling, the gap in r²SCAN+rVV10 of a halide of Tl or Pb is typically about 10% too narrow.", "With spin–orbit coupling a gap in r²SCAN+rVV10 is usually too narrow, so it needn't be nearer the real one than the gap without."], "structure": {"cell": {"a": 4.618, "c": 32.59}, "sites": [["Tl", "4e", 0, 0, 0.1974], ["Tl", "4e", 0, 0, 0.4008], ["Ga", "2a", 0, 0, 0], ["Br", "2b", 0, 0, 0.5], ["Br", "4e", 0, 0, 0.0939], ["Br", "4e", 0, 0, 0.2971]], "relaxed_in": "r²SCAN+rVV10", "starting_structure": "a calculated one from the Alexandria database"}, "values": {"mean_charges_e": {"Tl": 0.67, "Ga": 0.67, "Br": -0.67}, "mean_basin_volumes_Å3": {"Tl": 32.5, "Ga": 26.0, "Br": 38.3}}, "ground_state": {"method": "r²SCAN+rVV10", "program": "our DFT code", "energy_above_hull_meV_per_atom": 80, "magnetic_order": "none"}, "run_times": {"this_property": ["Our DFT code, r²SCAN+rVV10 single point with Bader charges (10 atoms, 128 k-points): 32 s on 4 vCPUs (Intel Xeon)."]}}